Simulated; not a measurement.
{"formula": "CoSn", "space_group": "P6/mmm", "property": "plasma frequency and Fermi velocity", "method": {"name": "r²SCAN", "program": "The DFT code and BoltzTraP2 26.3.1", "known_error": "In our tests on 28 metals, its plasma frequencies missed the measured ones by 13% in the median and were mostly too high, most of all in the magnets Fe and FeSn, at 1.7 and 2.6 times the measured."}, "notes": ["BoltzTraP2 interpolated the bands from 430 irreducible k-points. The sums over the Fermi surface are at 300 K, without spin–orbit coupling, averaged over magnetic domains. The plasma frequency is Drude's, unscreened. All electrons are taken to have one mean free path λ, which isn't calculated. Correlations that make electrons heavier are left out.", "These are the figures of the magnetic order that is given, and can change much with that order.", "The remaining notes are on the crystal's structure and ground state.", "r²SCAN puts the magnetic metals Cr, Fe and Co too low in energy beside many of their compounds, so one that has been made can seem unstable, most of all where that element is among its competing phases. r²SCAN puts grey tin, the reference for Sn, about 0.1 eV per atom too far below white tin, the metal (against the real difference in Mehl et al., arXiv:2010.07168). So a metal's formation energy can be about 0.1 eV too high for each Sn atom, as our fit to measured intermetallics also finds, with a wide scatter. That changes its energy above the hull only where elemental Sn is a competing phase.", "r²SCAN can give a metal moments that are too large, or that the real one lacks, and can choose the wrong order."], "caution": "The crystal's structure or ground state is in some doubt; see the notes after the results.", "values": {"plasma_frequency_eV": 2.75, "rms_fermi_velocity_1e5_m_per_s": 3.15, "resistivity_times_mean_free_path_1e-16_ohm_m2": 23.4, "lowest_plasma_frequency_eV": 2.49, "highest_plasma_frequency_eV": 3.21, "resistivity_times_mean_free_path_along_best_axis_1e-16_ohm_m2": 19.4, "resistivity_times_mean_free_path_along_worst_axis_1e-16_ohm_m2": 26.0}, "structure": {"cell": {"a": 5.256, "c": 4.291}, "sites": [["Co", "3f", 0.5, 0, 0], ["Sn", "1a", 0, 0, 0], ["Sn", "2d", "1/3", "2/3", 0.5]], "relaxed_in": "r²SCAN", "starting_structure": "a calculated one from the Materials Project"}, "ground_state": {"method": "r²SCAN", "program": "dft", "energy_above_hull_meV_per_atom": 52, "magnetic_order": "antiferromagnetic"}, "notes_on_the_results": {"notes": ["The plasma frequency is 2.49 eV in the ab plane and 3.21 along c, with a root mean square of 2.75. On their own k-mesh, these sums have 0.50 states per eV and atom at the Fermi level.", "The resistivity times λ is 26.0 × 10⁻¹⁶ Ω m² in the ab plane and 19.4 along c, with a harmonic mean of 23.4.", "The remaining notes are on the crystal's structure and ground state.", "A non-collinear magnetic order, of which none was calculated, is likely to be lower.", "In its magnetic order, a distortion strains the crystal by up to 1.7% and shifts atoms by up to 0.02 Å, which is averaged out in the structure that is given."]}, "run_times": {"this_property": ["r²SCAN single point with band energies, 4 runs (12 atoms, 600 k-points, spin-polarised): from 91 s (bands at 75 k-points) to 6.9 min (bands at 320 k-points) on 4 vCPUs (Intel Xeon), summing to 18 min.", "r²SCAN single point with band energies (12 atoms, 600 k-points, bands at 430 k-points, spin-polarised): 2.0 min on 16 vCPUs (Intel Xeon).", "BoltzTraP2, band interpolation and Boltzmann transport, 3 runs (12 atoms, 12 bands): from 5 s (75 irreducible k-points) to 5 s (430 irreducible k-points) on 4 vCPUs (AMD EPYC), summing to 15 s.", "Together these used 1.8 vCPU-hours."]}}